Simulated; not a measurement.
{"formula": "MgCdO2", "space_group": "Cm", "property": "point defect", "of": {"defect": "interstitial Mg"}, "method": {"name": "HSE06 supercell at one k-point, with the atoms held where r²SCAN left them after a search in PBEsol, and corrected for its size", "program": "VASP 6.6.1, with our DFT code for the band gap and the permittivities, and pydefect 0.10.1 for the correction"}, "notes": ["Charges from +2 to 0 were calculated, in a supercell of 72 atoms whose images lie 10.1 Å apart. There, at one mean-value k-point, away from Γ, VASP relaxed six defect structures with PBEsol, and then, with r²SCAN, the best at each charge that the defect held. A relaxation stops, often at its first step in the second functional, once it is predicted to gain under 4 meV more in the first or 8 meV in the second, and that gain is counted. One that runs out of steps may have up to 50 meV left. The size correction (after Kumagai and Oba) uses a static permittivity of 7.3 to 8.1 by axis.", "Only its likeliest places were calculated, so a lower one may have been missed. Only the nearest neighbours are listed, so longer bonds may be left out.", "The remaining notes are on the crystal's structure and ground state.", "The gap of an oxide of Zn, Cd, In or tetravalent Sn in r²SCAN is often half the real one."], "caution": "Some of these results are doubtful; see the notes after them.", "structure": {"cell": {"a": 11.229, "b": 3.363, "c": 5.952, "beta": 99.67}, "sites": [["Mg", "2a", 0, 0, 0], ["Mg", "2a", 0.2581, 0, 0.7583], ["Cd", "2a", 0.5074, 0, 0.5137], ["Cd", "2a", 0.7488, 0, 0.2342], ["O", "2a", 0.0811, 0, 0.7308], ["O", "2a", 0.3088, 0, 0.4593], ["O", "2a", 0.549, 0, 0.1668], ["O", "2a", 0.8222, 0, 0.9148]], "relaxed_in": "r²SCAN", "starting_structure": "a calculated one from the Alexandria database"}, "values": {"host_band_gap_eV": 2.42, "stable_charges": [2, 1, 0], "further_charges_may_be_stable": true, "transition_levels": [{"charges": "+2/+1", "above_valence_band_eV": 2.17, "below_conduction_band_eV": 0.25, "kind": "shallow donor"}, {"charges": "+1/0", "above_valence_band_eV": 2.36, "below_conduction_band_eV": 0.06, "kind": "shallow donor"}]}, "ground_state": {"method": "r²SCAN", "program": "our DFT code", "energy_above_hull_meV_per_atom": 121, "magnetic_order": "none"}, "notes_on_the_results": {"notes": ["VASP then ran HSE06 on two of the defect's structures and on the perfect cell, with the atoms held. Those are the states that were stable in r²SCAN or might become so, and the hybrid hasn't tested any other charge. The valence-band top is the perfect cell's highest level, moved by r²SCAN's step from its k-point to the true top, and the gap of 2.4 eV is HSE06's by our DFT code.", "As the Fermi level rises through the gap, the defect's charge goes from +2 to +1, then 0. (+2/+1) is shallow: no deeper state of its electron was found, and a hydrogen-like model with a calculated band mass of 0.27 free-electron masses binds it by roughly 0.25 eV. (+1/0) is shallow: no deeper state of its electron was found, and a hydrogen-like model with a calculated band mass of 0.27 free-electron masses binds it by roughly 0.062 eV. No negative state was found to be stable in the gap.", "Counting from the valence-band top, the study from r²SCAN's energies, in the same gap, has (+2/+1) shallow, about 0.25 eV from the conduction-band bottom by a hydrogen-like model; (+1/0) shallow, about 0.062 eV from the conduction-band bottom by a hydrogen-like model.", "At a charge of +2, it has 4 O at 1.93 to 1.97 Å.", "In HSE06 some of the charge is in a band at a charge of +1, so that state is left out.", "No run was made at a negative charge, since the search stops where PBEsol shows no level of the defect's own for more electrons, so such a state isn't ruled out.", "These further numbers aren't settled. A state at a charge of +1 isn't counted, since some of the charge is in a band. If it is counted, then by HSE06's own states, at +2 and +1, (+2/+1) lies 0.10 eV inside the conduction band. The energy of so spread an electron depends on the cell. At its one k-point, the perfect crystal's lowest empty level lies 0.98 eV above the conduction-band bottom, and the electron gains up to 0.13 eV by exchange with itself.", "A shallow level's depth isn't the hybrid's own, since the model takes its mass and permittivity from the study in r²SCAN. HSE06 often makes so wide a gap too narrow, by a few tenths of an eV or, in the widest, by over 2 eV, so levels may lie further from one edge or both than is given, and one just inside the true gap may be missed.", "The remaining notes are on the crystal's structure and ground state.", "Another structure of this formula, one from OQMD in space group R-3m, lies 62 meV per atom below the crystal."], "on_the_method": {"known_error": "This sort of defect wasn't checked systematically, but donors' levels deeper than 0.1 eV were 0.3 eV from measured ones on average, and anion vacancies' 0.5 eV."}}, "run_times": {"this_property": ["Our DFT code, r²SCAN single point (8 atoms, 80 k-points): 5 s on 4 vCPUs (AMD EPYC).", "Our DFT code, HSE06 single point (8 atoms, 128 k-points): 41 s on 16 vCPUs (AMD EPYC).", "Our DFT code, r²SCAN single point with band energies (8 atoms, 225 k-points, bands at 4 k-points): 7 s on 4 vCPUs (AMD EPYC).", "Our DFT code, r²SCAN DFPT Γ-point phonons, permittivity and Born charges with their ground state (8 atoms, 216 k-points, further k-points of its own for the field's response): 83 s on 16 vCPUs (AMD EPYC).", "pydefect, finite-size charge corrections, 7 runs: 2 to 3 s each on 4 vCPUs (AMD EPYC), summing to 18 s.", "Its runs, timed or not, include those on the perfect crystal, and the semilocal search for the defect's structures."]}}